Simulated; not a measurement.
{"formula": "AgPbF4", "space_group": "I4/mcm", "property": "band gap", "method": {"name": "HSE06, without phonons or spin–orbit coupling, but for the values that name the coupling", "program": "dft", "known_error": "We have no test on such magnets, and in our tests on 44 magnetic insulators of 3d metals HSE06 missed the measured gap by 0.7 eV on average."}, "notes": ["Whether the gap is direct is judged in the zone of the magnetic cell, which is twice as large as the crystal's primitive cell and folds its bands.", "That is with the moments along c, and is only an estimate, since a magnet's band edges may be other states in the two methods.", "The remaining notes are on the crystal's structure and ground state.", "r²SCAN can choose the wrong magnetic order, or give one to a crystal that really has none."], "structure": {"cell": {"a": 5.794, "c": 11.323}, "sites": [["Ag", "4d", 0, 0.5, 0], ["Pb", "4a", 0, 0, 0.25], ["F", "16l", 0.1869, 0.6869, 0.1271]], "relaxed_in": "r²SCAN", "starting_structure": "a calculated one, made by putting other elements into a structure from the Materials Project or the Crystallography Open Database and relaxing it with the learned potential PET-OMat"}, "values": {"band_gap_eV": 2.06, "gap_type": "indirect", "least_direct_gap_eV": 2.16, "band_gap_with_spin_orbit_eV": 2.03, "sizes_of_the_largest_moments_within_atomic_spheres_μB": {"Ag": 0.61}}, "ground_state": {"method": "r²SCAN", "program": "dft", "energy_above_hull_meV_per_atom": 0, "band_gap_eV": 0.86, "band_gap_with_spin_orbit_eV": 0.83, "magnetic_order": "antiferromagnetic"}, "notes_on_the_results": {"notes": ["The gap with spin–orbit coupling is HSE06's, less the 0.03 eV that the coupling takes from the gap in r²SCAN on this structure."]}, "run_times": {"this_property": ["HSE06 single point with band energies (24 atoms, 3×3×3 k-mesh, bands at 5 k-points, spin-polarised): 1.7 min on 16 vCPUs (Intel Xeon)."]}}